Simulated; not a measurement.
{"property": "XPS core-level shifts at a defect", "host": "zinc-blende GaAs", "formula": "GaAs", "space_group": "F-43m", "defect": "an interstitial Rh", "symbol": "Rh_i(-1)", "charge": -1, "series": ["Core-level shifts of the host's atoms around an interstitial guest in zinc-blende GaAs"], "method": "Every value is calculated by DFT, and not measured, in the plane-wave PAW program VASP 6.6.1. The cell has 216 sites, on a lattice from r²SCAN in our DFT code, with one mean-value k-point, a cutoff of 410 eV, a finer grid for the density than usual and the PAW files As_GW, Ga_GW and Rh_pv. The Ga that gets a hole has Ga_d_GW instead, whose d shell is in the valence, both with the hole and without, but not in the relaxation or the table of atoms. The start is the lowest state of this charge in an earlier search of many sites, shapes and spins, in r²SCAN and HSE06. Its relaxation is in the meta-GGA r²SCAN, as a closed shell. That state's bonds, charges and core levels are used to choose at most three atoms, within 5.5 Å of the defect. On that structure, r²SCAN, the screened hybrid HSE06 and the GGA PBEsol give each one's binding energy as the difference of two total energies (ΔSCF), without and with a whole core hole. Its electron leaves the cell, the valence electrons relax, and the atoms and the other core electrons are held. The hole has no spin, and there is no spin–orbit coupling. Such an energy holds a constant of the PAW file, so only its shift is given, from a reference in the same supercell. Our own code aligns each cell with the perfect one by its far atoms' core levels, and takes out the potential of a charged defect's images, as Kumagai and Oba's point charges (Phys. Rev. B 89, 195205) in the crystal's calculated static permittivity. Bader charges are from critic2, with the smooth valence density summed in the whole density's basins, so they can differ from all-electron ones. The warm-ups start from neutral atoms' density, which in a charged cell draws a harmless warning from VASP's mixer (BRMIX).", "definitions": "A positive shift is to a higher binding energy. It's that between two peaks of one sample, with one Fermi level, in the limit of few defects. A defect that moves the Fermi level also moves all the peaks together, which isn't counted. A charged defect's own potential is counted, with no screening by free carriers or by a nearby defect of the other sign. The initial-state part is from the Kohn–Sham core level in the ground state, and the screening part is the rest, which is negative where the electrons screen the hole better than at the reference. The final state is the one that an SCF with a closed shell reached, and there are no satellites, widths or intensities. Few atoms lie beside a dilute defect, so a shift doesn't show that its peak could be seen. A small v is a vacancy.", "lab_check": "This method missed its lab check, whose mark was a mean miss of 25%. On 36 shifts of a host's atom with one or two known bonds changed, r²SCAN's mean miss was 0.63 eV, or 56% of the measured shifts' mean size (59% in HSE06 and 52% in PBEsol). Of the 34 that were measured at 0.3 eV or more, it gave 33 the right sign and 1 almost no shift, but it gave the smaller shift of Si–H in silicon the wrong sign. All are lines of O, C, Si, Ge or As, so no metal's line was checked, and none was measured at a lone defect in a bulk crystal. They are of the same bond at a surface, at an interface or in a film, where its strain, screening and charge differ. Our shift was too large in 13 of the 14 where our defect was charged (mostly O–H), and too small in 15 of the 22 where it was neutral. On 6 shifts between two forms of a guest, mostly in heavily doped or implanted samples, r²SCAN's mean miss was 2.55 eV (89%), with every sign right. Most of that miss is from two shifts in SiO₂ between forms of opposite charge, which it made about 2.5 times too large.", "known_error": "In our tests in r²SCAN, a cell about twice as large moved 35 shifts at 16 charged defects by a mean 0.02 eV (1.5% of their mean size) and at most 0.08, and 12 shifts at 6 neutral ones by a mean 0.04 eV (6%) and at most 0.15, at a deep defect in silicon. A cutoff of 600 eV with harder PAW files for the light elements moved 20 shifts by a mean 0.01 eV (0.7%). Like atoms' core levels in the perfect cells differ by up to 0.04 eV, and mostly by under 0.01, so a shift of under 0.1 eV means little. Searching 47 defects again, with three times the random moves, found a state that was over 0.1 eV lower at 5 of their 154 stable charges (3%), all in oxides.", "notes": ["Rh's own line isn't given, as this defect is the reference for Rh's other forms in this crystal.", "With one k-point, atoms that should be alike beside a deep defect in silicon can differ in their places and shifts, and the most shifted of them is the one given. This host's narrow gap probably gives it the same error.", "This PAW file for As freezes the shallow 3d shell that holds the hole, which can put its shifts off, above all beside O or F. "], "lines": [{"line": "Ga 2p", "atom": "Ga2", "which": "the Ga whose bonds the defect changes most, or one of several such, which is on or near a site of its own, 2.5 Å from the nearest part of the defect", "neighbours_in_r²SCAN": "4 As at 2.45 to 2.56 Å and 1 Rh at 2.47 Å", "Bader_charge_in_r²SCAN_e": 0.66, "against": "the line of Ga in the perfect crystal", "shift_eV": {"r²SCAN": -0.64, "HSE06": -0.64, "PBEsol": -0.57}, "agreement_between_methods": "The three methods agree on the sign. They span 0.07 eV, or 11% of their mean size.", "parts_in_r²SCAN_eV": {"initial_state": -0.56, "screening": -0.08}, "alignment_and_images_included_in_r²SCAN_eV": -0.12, "reference_sites_in_r²SCAN": [{"neighbours": "4 As at 2.45 Å", "Bader_charge_e": 0.67}]}, {"line": "As 3d", "atom": "As4", "which": "the As whose bonds the defect changes most, or one of several such, which is on or near a site of its own, 2.5 Å from the nearest part of the defect", "neighbours_in_r²SCAN": "4 Ga at 2.40 to 2.55 Å and 1 Rh at 2.47 Å", "Bader_charge_in_r²SCAN_e": -0.63, "against": "the line of As in the perfect crystal", "shift_eV": {"r²SCAN": -0.57, "HSE06": -0.6, "PBEsol": -0.51}, "agreement_between_methods": "The three methods agree on the sign. They span 0.09 eV, or 16% of their mean size.", "parts_in_r²SCAN_eV": {"initial_state": -0.43, "screening": -0.14}, "alignment_and_images_included_in_r²SCAN_eV": -0.12, "reference_sites_in_r²SCAN": [{"neighbours": "4 Ga at 2.45 Å", "Bader_charge_e": -0.67}]}], "structure_in_r²SCAN": {"shape": "One Rh lies between the sites, with 3 Ga at 2.47 to 2.49 Å and 4 As at 2.47 to 3.13 Å.", "largest_force_eV_per_Å": 0.02, "triplet_above_the_closed_shell_at_this_structure_and_k_point_eV": 0.97, "nearest_and_most_shifted_atoms": {"columns": "atom, x, y and z (Å from the defect's middle), Bader charge (e), and initial-state shift (eV; As 3d and Ga 2p) from its own site in the perfect crystal, or for one of the defect's own atoms from its reference. The initial-state shifts of Ga are rough here, with the d shell frozen, which has moved them by up to 0.6 eV, or more than their size", "rows": ["Rh1 0.000 0.000 0.000 -0.45 –", "Ga2 2.401 -0.396 -0.408 +0.66 -0.59", "Ga3 -0.413 -0.395 2.405 +0.66 -0.59", "As4 1.042 -1.983 1.050 -0.63 -0.43", "As5 1.027 1.072 -1.994 -0.63 -0.40", "As6 -1.997 1.070 1.031 -0.63 -0.39", "Ga7 -0.413 2.423 -0.408 +0.66 -0.59", "As8 -1.817 -1.796 -1.812 -0.65 -0.20", "Ga9 -0.408 -3.262 -0.403 +0.67 -0.34", "Ga10 -0.412 -0.388 -3.280 +0.67 -0.34", "Ga11 -3.285 -0.388 -0.407 +0.67 -0.34", "As12 3.838 1.013 0.993 -0.66 -0.25", "As13 0.988 1.013 3.843 -0.66 -0.25", "As14 0.991 3.860 0.996 -0.66 -0.25", "Ga15 2.391 2.412 2.396 +0.67 -0.20", "As16 3.808 -1.814 -1.836 -0.65 -0.20"]}, "primitive_cell_Å": ["2.8340 -2.8341 0.0000", "-2.8340 0.0000 -2.8340", "2.8340 2.8341 0.0000"], "supercell_matrix": [[3, 6, 3], [3, 0, 3], [3, 0, -3]], "nearest_image_Å": 17}, "run_times": ["r²SCAN relaxation in VASP, with core levels and a triplet's single point (217 atoms): 1,180 s on 16 vCPUs (AMD EPYC).", "r²SCAN relaxation of the perfect cell in VASP, with core levels (216 atoms): 655 s on 16 vCPUs (AMD EPYC).", "r²SCAN single point in VASP, and its Bader charges in critic2, 2 runs (216 to 217 atoms): 842 to 976 s each on 16 vCPUs (AMD EPYC).", "r²SCAN single points without a core hole and with each, in VASP, from a semilocal warm-up, 4 runs (216 to 217 atoms): 730 to 1,392 s each on 16 vCPUs (AMD EPYC, Intel Xeon).", "HSE06 single point without a core hole, in VASP, from a semilocal warm-up, 4 runs (216 to 217 atoms): 1,531 to 3,103 s each on 16 vCPUs (AMD EPYC).", "HSE06 single point with a core hole, in VASP, from a semilocal warm-up, 4 runs (216 to 217 atoms): 1,613 to 2,896 s each on 16 vCPUs (AMD EPYC, Intel Xeon).", "PBEsol single points without a core hole and with each, in VASP, from a semilocal warm-up, 4 runs (216 to 217 atoms): 374 to 630 s each on 16 vCPUs (AMD EPYC).", "PBEsol single point without a core hole, in VASP, from a semilocal warm-up (216 atoms): 140 s on 16 vCPUs (Intel Xeon)."]}